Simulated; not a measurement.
{"formula": "BaIn2O4", "space_group": "P2_1/m", "property": "point defect", "of": {"defect": "Gd on In's site", "site": ["In", "2e", 0.3457, 0.25, 0.8684]}, "method": {"name": "r²SCAN supercell at one k-point, searched from several starting structures in PBEsol, relaxed in VASP, given its energies by single points in our DFT code, corrected for its size, and set against HSE06's band edges, with the 4f electrons of Gd held in the core, as many as Gd³⁺ has, but only in VASP", "program": "VASP 6.6.1 for the supercells' structures, with our DFT code for their energies, our DFT code for the band edges and the permittivity, and pydefect 0.10.1 for the correction", "known_error": "This sort of defect wasn't checked systematically, but donors' levels deeper than 0.1 eV were 0.4 eV from measured ones on average, and anion vacancies' 0.6 eV; any level at which the 4f shell of Gd gains or loses an electron is missing, and so is any charge that needs one; formation energies were 0.5 eV off for Schottky and Frenkel pairs, nearly all in halides, and a like calculation of neutral oxygen vacancies was 0.8 eV off. All those tests but the oxygen vacancies' had VASP's energies for the supercells, and not our DFT code's. The cells weren't relaxed again in our DFT code, which would usually change the energies only slightly."}, "notes": ["O₂ is taken as no richer than at 1000 K and 1 bar, and all else is at 0 K.", "An electron that might trap itself beside it wasn't sought. Only the nearest neighbours are listed, so longer bonds may be left out. HSE06 often makes so wide a gap too narrow, by a few tenths of an eV or, in the widest, by over 2 eV, so levels may lie further from one edge or both than is given, and one just inside the true gap may be missed. The edges' error also passes into the formation energies of charged states, and of those with a shallow or localised carrier.", "The remaining notes are on the crystal's structure and ground state.", "The gap in r²SCAN is typically 20 to 30% too narrow, by our tests."], "caution": "Some of these results are doubtful; see the notes after them.", "values": {"host_band_gap_eV": 3.7, "stable_charges": [0], "transition_levels": [], "formation_energy_with_fermi_level_at_valence_band_top_eV": {"0": 0.4}, "formation_energy_with_fermi_level_in_mid_gap_eV": 0.4, "growth_for_these_energies": {"favours_the_defect": "most", "chemical_potentials_from_elements_at_0_K_eV": {"Gd": -4.67, "In": 0.0}, "in_equilibrium_with": ["solid BaGdInO₄ from OQMD"]}}, "structure": {"cell": {"a": 6.379, "b": 4.352, "c": 8.09, "beta": 101.19}, "sites": [["Ba", "2e", 0.2315, 0.25, 0.4267], ["In", "2e", 0.3457, 0.25, 0.8684], ["In", "2e", 0.8442, 0.25, 0.8883], ["O", "2e", 0.0396, 0.25, 0.6946], ["O", "2e", 0.1454, 0.25, 0.0702], ["O", "2e", 0.5593, 0.25, 0.6895], ["O", "2e", 0.6376, 0.25, 0.0693]], "relaxed_in": "r²SCAN", "starting_structure": "a calculated one from the Open Quantum Materials Database"}, "ground_state": {"method": "r²SCAN", "program": "our DFT code", "energy_above_hull_meV_per_atom": 0, "magnetic_order": "none"}, "notes_on_the_results": {"notes": ["Charges from +2 to −2 were calculated, in a supercell of 70 atoms whose images lie 10.2 Å apart. There, at one mean-value k-point, away from Γ, VASP relaxed 18 defect structures with PBEsol, and then, with r²SCAN, the best at each charge that the defect held. A relaxation stops, often at its first step in the second functional, once it is predicted to gain under 4 meV more in the first or 8 meV in the second, and that gain is counted. One that runs out of steps may have up to 50 meV left. The size correction (after Kumagai and Oba) uses a static permittivity of 10.5 to 13.6 by axis. Of two sites it is on the one that is lowest at a charge of 0, by 0.43 eV in PBEsol. Its other charges were started only there, and on another site its levels may differ.", "Aligned by the mean electrostatic potential, HSE06's valence-band top lies 0.72 eV below r²SCAN's, and its conduction-band bottom 0.21 eV above r²SCAN's, whose gap is 2.78 eV with the supercell's settings. Unless it is said below, a deep level stays put while those edges move, so its depth changes by that edge's shift.", "The formation energies and levels are from single points in our DFT code with r²SCAN, at the same k-point, on the structures that VASP relaxed: the perfect cell's and the defect's at charges of +2 and 0. The elements' energies are our DFT code's too, as the chemical potentials are. The structures, the spins, the orbitals that decide which states count, the trapped hole's binding and the relaxation that follows a capture are VASP's. So are r²SCAN's own gap and band edges above, and the energy by which the perfect crystal traps a carrier, which therefore compares only roughly with the energies here. In our DFT code, Gd's seven 4f electrons are in the valence, with their spins parallel to any others.", "At a charge of 0, it has 6 O at 2.25 to 2.38 Å, where In had 6 O at 2.17 to 2.26 Å. At a charge of +1 the defect has the localised hole. 69% of its orbital is on one O, with 7% on one Gd nearby. The O's 3 bonds to In, of 2.16 to 2.23 Å, lengthen by 0.12 Å, and its bond to Gd, of 2.36 Å, lengthens by 0.15 Å.", "The following capture's numbers are only for information, and aren't settled, since the energy of one of its two charges isn't. At a charge of +1 the defect can capture an electron from the conduction-band bottom, which frees 3.28 eV. The atoms then move, by 2.6 amu^½ Å in mass-weighted distance, and give 0.92 eV to phonons, so the emission peaks at 2.36 eV. Of that relaxation, 0.32 eV is the correction for the cell's size, mostly for the ions' polarisation beyond it. The motion and its forces are only those within the cell. By the forces that set off that motion, the phonons' mean energy is 46 meV, and so the Huang–Rhys factor is 20. That makes the band 0.49 eV wide at half its height in the cold, and 0.58 eV at 300 K. The two states' parabolas cross 1.5 eV up, which is the classical barrier to capture without light. Any error in HSE06's gap passes into these energies.", "In VASP the 4f electrons of Gd are held in the core, so any band edge, level or trapping that they would bring is left out.", "A hole traps itself beside it by 0.42 eV, and in the perfect crystal by 0.34 eV, both by VASP, so the defect hardly binds it, and the energy and levels at a charge of +1 aren't counted.", "These numbers aren't settled, and are only for information. With the Fermi level at the valence-band top, the formation energy came out at 1.50 eV at a charge of +2 and −0.02 eV at +1. A localised carrier's energy is from an orbital of the distorted cell without it, and moves with its band edge from r²SCAN to HSE06. Counted from the valence-band top, the runs put the level (+1/0) at 0.42 eV."]}, "run_times": {"this_property": ["Our DFT code, r²SCAN single point (14 atoms, 48 k-points): 9 s on 4 vCPUs (AMD EPYC).", "Our DFT code, HSE06 single point with band energies (14 atoms, 50 k-points, bands at 1 k-point): 73 s on 16 vCPUs (AMD EPYC).", "Our DFT code, r²SCAN single point with band energies (14 atoms, 80 k-points, bands at 4 k-points): 11 s on 4 vCPUs (AMD EPYC).", "Our DFT code, r²SCAN DFPT Γ-point phonons, permittivity and Born charges with their ground state (14 atoms, 72 k-points, further k-points of its own for the field's response): 38 s on 16 vCPUs (AMD EPYC).", "pydefect, finite-size charge corrections, 20 runs: 2 to 6 s each on 4 vCPUs (AMD EPYC), summing to 54 s.", "Our DFT code, r²SCAN single point, 3 runs (70 atoms, 1 k-point): from 38 s to 59 s (spin-polarised, charged cell) on 4 vCPUs (Intel Xeon), summing to 2.6 min.", "Its runs, timed or not, include those on the perfect crystal, and any on an element, but not those behind its hull of competing phases."]}}